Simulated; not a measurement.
{"formula": "C13H10CrO5", "space_group": "P-1", "property": "electric field gradients and quadrupole couplings", "method": {"name": "r²SCAN+rVV10", "program": "dft", "known_error": "In our tests on 74 crystals, 83 quadrupole couplings of various elements lay typically 10% from the measured ones, and within 25% four times in five, though small ones can be far off."}, "notes": ["The gradients are for atoms at rest. Vzz is the tensor's principal value of largest size. A coupling is the size of eQVzz/h, for the isotope's tabulated quadrupole moment Q (Stone, IAEA, INDC(NDS)-0833, 2021). A site's number counts its element's sites in the structure's order.", "Our tests had no ²H. Where water or a CH₃, NH₃ or NH₄ group turns, a measured coupling is an average, and can be far smaller.", "The remaining notes are on the crystal's structure and ground state.", "In a crystal of molecules, the gap in r²SCAN+rVV10 was typically 35 to 45% narrower than by G₀W₀ in our tests."], "caution": "Some of these results are doubtful; see the notes after them.", "values": {"sites": {"Cr": {"Vzz_1e21_V_per_m2": 3.38, "asymmetry": 0.31, "isotope": "53Cr", "quadrupole_coupling_size_MHz": 12.2, "highest_NQR_line_MHz": 6.22}, "H1": {"Vzz_1e21_V_per_m2": 2.89, "asymmetry": 0.04, "isotope": "2H", "quadrupole_coupling_size_MHz": 0.2, "highest_NQR_line_MHz": 0.152}, "H2": {"Vzz_1e21_V_per_m2": 2.88, "asymmetry": 0.04, "isotope": "2H", "quadrupole_coupling_size_MHz": 0.199, "highest_NQR_line_MHz": 0.152}, "H3": {"Vzz_1e21_V_per_m2": 2.9, "asymmetry": 0.07, "isotope": "2H", "quadrupole_coupling_size_MHz": 0.2, "highest_NQR_line_MHz": 0.154}, "H4": {"Vzz_1e21_V_per_m2": 2.88, "asymmetry": 0.04, "isotope": "2H", "quadrupole_coupling_size_MHz": 0.199, "highest_NQR_line_MHz": 0.151}, "H5": {"Vzz_1e21_V_per_m2": 2.79, "asymmetry": 0.04, "isotope": "2H", "quadrupole_coupling_size_MHz": 0.193, "highest_NQR_line_MHz": 0.147}, "H6": {"Vzz_1e21_V_per_m2": 2.88, "asymmetry": 0.06, "isotope": "2H", "quadrupole_coupling_size_MHz": 0.199, "highest_NQR_line_MHz": 0.152}, "H7": {"Vzz_1e21_V_per_m2": 2.28, "asymmetry": 0.15, "isotope": "2H", "quadrupole_coupling_size_MHz": 0.158, "highest_NQR_line_MHz": 0.124}, "H8": {"Vzz_1e21_V_per_m2": 2.9, "asymmetry": 0.04, "isotope": "2H", "quadrupole_coupling_size_MHz": 0.2, "highest_NQR_line_MHz": 0.152}, "H9": {"Vzz_1e21_V_per_m2": 2.8, "asymmetry": 0.04, "isotope": "2H", "quadrupole_coupling_size_MHz": 0.193, "highest_NQR_line_MHz": 0.147}, "H10": {"Vzz_1e21_V_per_m2": 2.75, "asymmetry": 0.03, "isotope": "2H", "quadrupole_coupling_size_MHz": 0.19, "highest_NQR_line_MHz": 0.144}, "C1": {"Vzz_1e21_V_per_m2": -6.29, "asymmetry": 0.03}, "C2": {"Vzz_1e21_V_per_m2": 1.55, "asymmetry": 0.59}, "C3": {"Vzz_1e21_V_per_m2": 2.46, "asymmetry": 0.92}, "C4": {"Vzz_1e21_V_per_m2": 3.09, "asymmetry": 0.26}, "C5": {"Vzz_1e21_V_per_m2": 3.11, "asymmetry": 0.41}, "C6": {"Vzz_1e21_V_per_m2": 2.8, "asymmetry": 0.17}, "C7": {"Vzz_1e21_V_per_m2": -6.32, "asymmetry": 0.07}, "C8": {"Vzz_1e21_V_per_m2": 3.47, "asymmetry": 0.77}, "C9": {"Vzz_1e21_V_per_m2": 3.06, "asymmetry": 0.09}, "C10": {"Vzz_1e21_V_per_m2": 3.01, "asymmetry": 0.21}, "C11": {"Vzz_1e21_V_per_m2": -6.45, "asymmetry": 0.05}, "C12": {"Vzz_1e21_V_per_m2": 2.98, "asymmetry": 0.14}, "C13": {"Vzz_1e21_V_per_m2": 1.22, "asymmetry": 0.39}, "O1": {"Vzz_1e21_V_per_m2": -0.62, "asymmetry": 0.41, "Vzz_axis": "at 86° to its shortest bond (to C)", "isotope": "17O", "quadrupole_coupling_size_MHz": 0.386, "highest_NQR_line_MHz": 0.112}, "O2": {"Vzz_1e21_V_per_m2": 0.73, "asymmetry": 0.7, "Vzz_axis": "along b", "isotope": "17O", "quadrupole_coupling_size_MHz": 0.454, "highest_NQR_line_MHz": 0.126}, "O3": {"Vzz_1e21_V_per_m2": 12.5, "asymmetry": 0.18, "Vzz_axis": "at 46° to the line to its nearest atom, an H", "isotope": "17O", "quadrupole_coupling_size_MHz": 7.76, "highest_NQR_line_MHz": 2.31}, "O4": {"Vzz_1e21_V_per_m2": -13.4, "asymmetry": 0.36, "Vzz_axis": "at 86° to its shortest bond (to C)", "isotope": "17O", "quadrupole_coupling_size_MHz": 8.32, "highest_NQR_line_MHz": 2.44}, "O5": {"Vzz_1e21_V_per_m2": 0.68, "asymmetry": 0.45, "Vzz_axis": "at 85° to its shortest bond (to C)", "isotope": "17O", "quadrupole_coupling_size_MHz": 0.423, "highest_NQR_line_MHz": 0.122}}}, "structure": {"cell": {"a": 6.779, "b": 8.75, "c": 10.424, "alpha": 98.35, "beta": 102.56, "gamma": 103.2}, "sites": [["Cr", "2i", 0.2133, 0.3854, 0.2408], ["H", "2i", 0.0028, 0.1843, 0.5972], ["H", "2i", 0.0359, 0.262, 0.945], ["H", "2i", 0.0957, 0.9453, 0.6508], ["H", "2i", 0.2086, 0.8498, 0.3151], ["H", "2i", 0.3519, 0.7484, 0.569], ["H", "2i", 0.3723, 0.67, 0.7712], ["H", "2i", 0.4461, 0.9181, 0.0716], ["H", "2i", 0.422, 0.3719, 0.013], ["H", "2i", 0.4251, 0.1549, 0.4809], ["H", "2i", 0.5371, 0.0425, 0.377], ["C", "2i", 0.0025, 0.5249, 0.8052], ["C", "2i", 0.0226, 0.1525, 0.1176], ["C", "2i", 0.0346, 0.0217, 0.3192], ["C", "2i", 0.0849, 0.8902, 0.3486], ["C", "2i", 0.1271, 0.2406, 0.0356], ["C", "2i", 0.1398, 0.1206, 0.2376], ["C", "2i", 0.2026, 0.4217, 0.4158], ["C", "2i", 0.2096, 0.9062, 0.928], ["C", "2i", 0.3443, 0.3018, 0.0741], ["C", "2i", 0.3639, 0.184, 0.2754], ["C", "2i", 0.3958, 0.5843, 0.2672], ["C", "2i", 0.4606, 0.2757, 0.1949], ["C", "2i", 0.5006, 0.1574, 0.399], ["O", "2i", 0.1417, 0.4701, 0.8368], ["O", "2i", 0.1959, 0.4403, 0.5269], ["O", "2i", 0.2903, 0.863, 0.0391], ["O", "2i", 0.3159, 0.9897, 0.869], ["O", "2i", 0.5071, 0.7099, 0.2783]], "relaxed_in": "r²SCAN+rVV10", "starting_structure": "a measured one from the Crystallography Open Database"}, "ground_state": {"method": "r²SCAN+rVV10", "program": "dft", "energy_above_hull_meV_per_atom": 311, "magnetic_order": "none"}, "notes_on_the_results": {"notes": ["By Löwdin's projections, O2's p orbital along the axis of Vzz holds 1.51 electrons, and the two across it 1.55 each on average; O3's p orbital along the axis of Vzz holds 1.36 electrons, and the two across it 1.73 each on average; O4's p orbital along the axis of Vzz holds 1.80 electrons, and the two across it 1.49 each on average. These counts move charge from anions to cations, so they compare only between sites with like neighbours, and to about 0.03 electron. In our tests such counts followed large changes of a gradient, but not always those of about 10%.", "Where the asymmetry is near 1, Vzz's sign and axis say little.", "The remaining notes are on the crystal's structure and ground state.", "Its volume ends 9% smaller than in the measured structure from which it began. The calculation leaves out thermal and zero-point expansion."]}, "run_times": {"this_property": ["r²SCAN+rVV10 single point with electric field gradients (58 atoms, 72 k-points): 58 s on 16 vCPUs (Intel Xeon).", "r²SCAN+rVV10 single point (58 atoms, 72 k-points): 72 s on 16 vCPUs (Intel Xeon).", "Together these used 35 vCPU-minutes."]}}